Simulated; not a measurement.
{"formula": "Sr2Zn3As2O2", "space_group": "I4/mmm", "property": "large polarons", "method": {"name": "r²SCAN, by Fröhlich's model and Feynman's solution of it, from the band masses, the Born charges and the vibrations at Γ", "program": "dft", "known_error": "In our tests on six simple semiconductors and halides, the electrons' coupling lay within 20% of the value that follows from measurements in five (listed by Devreese, arXiv:cond-mat/0004497) and was half of it in CuCl (whose measured phonon we took from memory), and holes, edges of d or f bands and compounds of Pb, Bi or Po weren't tested."}, "notes": ["Spin–orbit coupling is left out. Where an edge is made of the levels of As, other than s levels, it can change that carrier's mass severalfold, and the other values change with the mass.", "Masses are in electron masses, at the polar phonons' energy from each band edge, and α is the Fröhlich coupling. The model leaves out short-range forces, which can trap a carrier whatever its α.", "Here k is in the reciprocal vectors of the cell that is given.", "The remaining notes are on the crystal's structure and ground state.", "The gap of an oxide of Zn, Cd, In or tetravalent Sn in r²SCAN is often half the real one."], "caution": "Some of these results are doubtful; see the notes after them.", "structure": {"cell": {"a": 4.081, "c": 18.977}, "sites": [["Sr", "4e", 0, 0, 0.4153], ["Zn", "2a", 0, 0, 0], ["Zn", "4d", 0, 0.5, 0.25], ["As", "4e", 0, 0, 0.1693], ["O", "4c", 0, 0.5, 0]], "relaxed_in": "r²SCAN", "starting_structure": "a calculated one from the Materials Project"}, "values": {"electron_frohlich_coupling": 0.963, "electron_polaron_binding_meV": 30, "electron_polaron_mass_m_e": 0.29, "hole_frohlich_coupling": 1.58, "hole_polaron_binding_meV": 49, "hole_polaron_mass_m_e": null, "mean_longitudinal_polar_phonon_meV": 31}, "ground_state": {"method": "r²SCAN", "program": "dft", "energy_above_hull_meV_per_atom": 0, "magnetic_order": "none"}, "notes_on_the_results": {"notes": ["ε∞ is 8.09 and ε₀ is 22.7, and 1/ε∞ − 1/ε₀, as a mean over directions, is 0.0786. The longitudinal polar modes that screen most lie between 9 and 51 meV. One mean stands for them only roughly.", "Electrons, at the zone-boundary point k = (0, 0, 1): the conductivity mass is 0.24, and α uses ⟨√m⟩² = 0.28. Summed over the polar modes, α is 0.96, and with a mean phonon of 31 meV the length √(ħ/2mω) is 21.1 Å. The polaron is bound by 29.7 meV, and its mass is 0.29. With the band's anisotropy, the coupling adds to the polaron's mass, to first order, as α = 1.12 would in a round band. By direction and band, the masses run from about 0.16 to 1.5 or more, so one mass stands for them only roughly.", "Holes, at Γ: the conductivity mass is 0.42, and α uses ⟨√m⟩² = 0.76, over 2 bands. Summed over the polar modes, α is 1.58, and with a mean phonon of 31 meV the length √(ħ/2mω) is 12.8 Å. The polaron is bound by 49.4 meV, and its mass is 0.57. The bands' mixing, which is left out, would make the polaron heavier. By direction and band, the masses run from about 0.12 to 4.2 or more, so one mass stands for them only roughly. The band is no ellipsoid, and by a rough estimate its warping could change the polaron's mass by over a fifth. So the polaron's mass counts as no value.", "Each band within 0.12 eV of an edge is calculated out to 0.4 Å⁻¹ from it, and interpolated smoothly between the calculated directions. The conductivity mass is from the carriers' mean squared speed in those bands, by Boltzmann's weights. Their kT is set to two fifths of the phonons' energy, so that a parabolic band's current would be carried at that energy.", "For the coupling and the range of masses, a band is taken as a parabola in each direction, which understates α and the polaron's mass where it flattens further out. Where it doesn't reach the phonons' energy, the parabola is fitted where it comes nearest to that, and is rough. In the coupling, a split-off band counts by its Boltzmann factor at 300 K, or is left out if it's over 0.04 eV away and flat in some direction. A polaron's mass is the conductivity mass times the factor that Feynman's whole solution gives for the ellipsoid that best fits its band.", "With so narrow a calculated gap, ε∞ and a light band's mass can be far off, and the polarons' values with them."]}, "run_times": {"this_property": ["r²SCAN DFPT Γ-point phonons, permittivity and Born charges with their ground state (9 atoms, 144 k-points, 576-point k-mesh for the density and further k-points of its own for the field's response): 2.3 min on 4 vCPUs (Intel Xeon 6975P-C).", "r²SCAN single point with band energies, 2 runs (9 atoms, 64 k-points, bands at 49 k-points): 9 s each on 4 vCPUs (AMD EPYC).", "r²SCAN single point with band energies (9 atoms, 64 k-points, bands at 169 k-points): 23 s on 4 vCPUs (Intel Xeon).", "Together these used 12 vCPU-minutes."]}}